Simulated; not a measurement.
{"series": "GaN with 2 Sr on cation sites and 2 X on cation sites, in a cell of 48 formula units, stress-free", "what_changes": "the element X", "about": "These values are gathered from the members' own records, and the series may have further members that aren't given here. A pair of members is compared in the methods that have both. The methods disagree on it if two put it in opposite orders, each by more than any stated margin, and it's otherwise too close to tell if one is within that margin. Signs are counted likewise. A percentage is null where the mean size is within the margin. Agreement between methods doesn't show that they're right.", "quantities": [{"quantity": "the rock salt phase's energy over the wurtzite phase's, in meV per formula unit", "methods_and_checks": ["DFT, from structures that the learned potential PET-MAD proposed. Each semilocal functional has its own relaxations, and any other method is a single point on those of r²SCAN+rVV10. Rock salt's cations are always quasi-random. The nearest checks against measurements follow, for r²SCAN+rVV10. The dopant's share past which rock salt is lower than wurtzite, against where it first appears in films: 33% off on 4 values (mark 25%). This missed our marks. It's 49% against 35 to 40% in AlScN, 37% against 58% in ZnMgO, and 19% against 30% in AlCrN."], "members": [{"member": "Ti", "r²SCAN+rVV10": 782.0, "r²SCAN": 835.8, "PBEsol": 742.9, "LDA": 757.4, "HSE06": 848.9}, {"member": "Zr", "r²SCAN+rVV10": 762.2, "r²SCAN": 815.9, "PBEsol": 722.0, "LDA": 736.5, "HSE06": 826.5}, {"member": "Hf", "r²SCAN+rVV10": 763.0, "r²SCAN": 817.0, "PBEsol": 724.3, "LDA": 739.5, "HSE06": 826.9}, {"member": "Si", "note": "Its own record lists a doubt. In PBEsol, the rock salt phase distorted past our own limit of 0.40 Å rms.", "r²SCAN+rVV10": 847.8, "r²SCAN": 900.1, "LDA": 816.4, "HSE06": 909.0}, {"member": "Ge", "r²SCAN+rVV10": 837.5, "r²SCAN": 891.1, "PBEsol": 793.8, "LDA": 811.6, "HSE06": 904.3}, {"member": "Sn", "note": "Its own record lists a doubt. In r²SCAN, the rock salt phase distorted past our own limit of 0.40 Å rms. In PBEsol, the rock salt phase distorted past our own limit of 0.40 Å rms. In LDA, the rock salt phase distorted past our own limit of 0.40 Å rms.", "r²SCAN+rVV10": 804.2, "HSE06": 872.5}], "agreement": {"margin": 2.0, "all methods": {"on_each_member's_sign": {"agree": 6, "disagree": 0}, "on_each_pair's_order": {"agree": 14, "disagree": 0, "too_close_to_tell": 1}}, "HSE06 against r²SCAN+rVV10": {"on_each_member's_sign": {"agree": 6, "disagree": 0}, "on_each_pair's_order": {"agree": 14, "disagree": 0, "too_close_to_tell": 1}, "mean_difference": 65.2, "mean_absolute_difference_as_percent_of_the_mean_size": 8.2, "mean_absolute_difference_in_changes_between_members_as_percent_of_their_mean_size": 7.0}, "r²SCAN against r²SCAN+rVV10": {"on_each_member's_sign": {"agree": 5, "disagree": 0}, "on_each_pair's_order": {"agree": 9, "disagree": 0, "too_close_to_tell": 1}, "mean_difference": 53.5, "mean_absolute_difference_as_percent_of_the_mean_size": 6.7, "mean_absolute_difference_in_changes_between_members_as_percent_of_their_mean_size": 1.5}, "LDA against r²SCAN+rVV10": {"on_each_member's_sign": {"agree": 5, "disagree": 0}, "on_each_pair's_order": {"agree": 9, "disagree": 0, "too_close_to_tell": 1}, "mean_difference": -26.2, "mean_absolute_difference_as_percent_of_the_mean_size": 3.3, "mean_absolute_difference_in_changes_between_members_as_percent_of_their_mean_size": 7.0}, "PBEsol against r²SCAN+rVV10": {"on_each_member's_sign": {"agree": 4, "disagree": 0}, "on_each_pair's_order": {"agree": 5, "disagree": 0, "too_close_to_tell": 1}, "mean_difference": -40.4, "mean_absolute_difference_as_percent_of_the_mean_size": 5.1, "mean_absolute_difference_in_changes_between_members_as_percent_of_their_mean_size": 6.6}}}, {"quantity": "the wurtzite phase's gap, in eV", "methods_and_checks": ["DFT, from structures that the learned potential PET-MAD proposed. Each semilocal functional has its own relaxations, and any other method is a single point on those of r²SCAN+rVV10. The gap counts a defect's level. The nearest checks against measurements follow. The HSE06 gap, against AlScN, AlBN, AlYN and ZnMgO films: 12% off on 13 values (mark 10%); the changes are 39% off; 7 of 8 go the right way. This missed our marks."], "members": [{"member": "Ti", "r²SCAN+rVV10": 2.06, "r²SCAN": 2.06, "PBEsol": 1.6, "LDA": 1.8, "HSE06": 3.0}, {"member": "Zr", "r²SCAN+rVV10": 1.98, "r²SCAN": 1.97, "PBEsol": 1.52, "LDA": 1.73, "HSE06": 2.91}, {"member": "Hf", "r²SCAN+rVV10": 1.97, "r²SCAN": 1.97, "PBEsol": 1.51, "LDA": 1.72, "HSE06": 2.9}, {"member": "Si", "r²SCAN+rVV10": 2.01, "r²SCAN": 2.01, "PBEsol": 1.54, "LDA": 1.76, "HSE06": 2.96}, {"member": "Ge", "r²SCAN+rVV10": 1.91, "r²SCAN": 1.91, "PBEsol": 1.45, "LDA": 1.66, "HSE06": 2.86}, {"member": "Sn", "r²SCAN+rVV10": 1.79, "r²SCAN": 1.78, "PBEsol": 1.33, "LDA": 1.53, "HSE06": 2.72}], "agreement": {"margin": 0.03, "all methods": {"on_each_member's_sign": {"agree": 6, "disagree": 0}, "on_each_pair's_order": {"agree": 12, "disagree": 0, "too_close_to_tell": 3}}, "r²SCAN against r²SCAN+rVV10": {"on_each_member's_sign": {"agree": 6, "disagree": 0}, "on_each_pair's_order": {"agree": 13, "disagree": 0, "too_close_to_tell": 2}, "mean_difference": -0.00333, "mean_absolute_difference_as_percent_of_the_mean_size": 0.2, "mean_absolute_difference_in_changes_between_members_as_percent_of_their_mean_size": 4.8}, "PBEsol against r²SCAN+rVV10": {"on_each_member's_sign": {"agree": 6, "disagree": 0}, "on_each_pair's_order": {"agree": 12, "disagree": 0, "too_close_to_tell": 3}, "mean_difference": -0.462, "mean_absolute_difference_as_percent_of_the_mean_size": 23.6, "mean_absolute_difference_in_changes_between_members_as_percent_of_their_mean_size": 3.0}, "LDA against r²SCAN+rVV10": {"on_each_member's_sign": {"agree": 6, "disagree": 0}, "on_each_pair's_order": {"agree": 13, "disagree": 0, "too_close_to_tell": 2}, "mean_difference": -0.253, "mean_absolute_difference_as_percent_of_the_mean_size": 13.0, "mean_absolute_difference_in_changes_between_members_as_percent_of_their_mean_size": 4.8}, "HSE06 against r²SCAN+rVV10": {"on_each_member's_sign": {"agree": 6, "disagree": 0}, "on_each_pair's_order": {"agree": 13, "disagree": 0, "too_close_to_tell": 2}, "mean_difference": 0.938, "mean_absolute_difference_as_percent_of_the_mean_size": 48.0, "mean_absolute_difference_in_changes_between_members_as_percent_of_their_mean_size": 10.2}}}, {"quantity": "the barrier to uniform reversal by the layered hexagonal structure, in meV per formula unit", "methods_and_checks": ["DFT, from structures that the learned potential PET-MAD proposed. Each semilocal functional has its own relaxations, and any other method is a single point on those of r²SCAN+rVV10. A barrier is its top over the starting state, so it leaves out the larger climb from any lower structure on the way. Barriers have no measured values. The nearest checks against measurements follow, for r²SCAN+rVV10. The steepest slope of a uniform reversal's energy against its polarisation, in stress-free cells, against alloy films' coercive fields: 4.0 times as large on 9 values (mark 50%). This missed our marks. In clamped AlScN it's 6 times. Films switch by nuclei and moving walls. That slope's relative changes, against those of coercive fields: the changes are 39% off; 12 of 14 go the right way. This met our marks."], "members": [{"member": "Ti", "r²SCAN+rVV10": 440.8, "r²SCAN": 447.2, "PBEsol": 415.0, "LDA": 430.1, "HSE06": 444.3}, {"member": "Zr", "r²SCAN+rVV10": 428.3, "r²SCAN": 434.2, "PBEsol": 403.0, "LDA": 418.4, "HSE06": 429.9}, {"member": "Hf", "r²SCAN+rVV10": 430.0, "r²SCAN": 436.0, "PBEsol": 405.2, "LDA": 420.7, "HSE06": 431.5}, {"member": "Si", "r²SCAN+rVV10": 489.5, "r²SCAN": 495.4, "PBEsol": 458.5, "LDA": 475.7, "HSE06": 491.3}, {"member": "Ge", "r²SCAN+rVV10": 479.8, "r²SCAN": 485.8, "PBEsol": 451.8, "LDA": 469.1, "HSE06": 482.6}, {"member": "Sn", "r²SCAN+rVV10": 455.5, "r²SCAN": 461.0, "PBEsol": 431.3, "LDA": 448.1, "HSE06": 458.4}], "agreement": {"margin": 2.0, "all methods": {"on_each_member's_sign": {"agree": 6, "disagree": 0}, "on_each_pair's_order": {"agree": 14, "disagree": 0, "too_close_to_tell": 1}}, "r²SCAN against r²SCAN+rVV10": {"on_each_member's_sign": {"agree": 6, "disagree": 0}, "on_each_pair's_order": {"agree": 14, "disagree": 0, "too_close_to_tell": 1}, "mean_difference": 5.95, "mean_absolute_difference_as_percent_of_the_mean_size": 1.3, "mean_absolute_difference_in_changes_between_members_as_percent_of_their_mean_size": 1.0}, "PBEsol against r²SCAN+rVV10": {"on_each_member's_sign": {"agree": 6, "disagree": 0}, "on_each_pair's_order": {"agree": 14, "disagree": 0, "too_close_to_tell": 1}, "mean_difference": -26.5, "mean_absolute_difference_as_percent_of_the_mean_size": 5.8, "mean_absolute_difference_in_changes_between_members_as_percent_of_their_mean_size": 9.4}, "LDA against r²SCAN+rVV10": {"on_each_member's_sign": {"agree": 6, "disagree": 0}, "on_each_pair's_order": {"agree": 14, "disagree": 0, "too_close_to_tell": 1}, "mean_difference": -10.3, "mean_absolute_difference_as_percent_of_the_mean_size": 2.3, "mean_absolute_difference_in_changes_between_members_as_percent_of_their_mean_size": 7.9}, "HSE06 against r²SCAN+rVV10": {"on_each_member's_sign": {"agree": 6, "disagree": 0}, "on_each_pair's_order": {"agree": 14, "disagree": 0, "too_close_to_tell": 1}, "mean_difference": 2.35, "mean_absolute_difference_as_percent_of_the_mean_size": 0.5, "mean_absolute_difference_in_changes_between_members_as_percent_of_their_mean_size": 3.2}}}, {"quantity": "the barrier on the lowest free path found, in meV per formula unit", "methods_and_checks": ["DFT, from structures that the learned potential PET-MAD proposed. Each semilocal functional has its own relaxations, and any other method is a single point on those of r²SCAN+rVV10. A barrier is its top over the starting state, so it leaves out the larger climb from any lower structure on the way. On a free path the rows of atoms needn't reverse in step, so its barrier depends on the cell's size. The main method is r²SCAN+rVV10. The other methods have only the saddle that is highest in the main one. Barriers have no measured values. The nearest checks against measurements follow, for r²SCAN+rVV10. The steepest slope of a uniform reversal's energy against its polarisation, in stress-free cells, against alloy films' coercive fields: 4.0 times as large on 9 values (mark 50%). This missed our marks. In clamped AlScN it's 6 times. Films switch by nuclei and moving walls. That slope's relative changes, against those of coercive fields: the changes are 39% off; 12 of 14 go the right way. This met our marks."], "members": [{"member": "Ti", "r²SCAN+rVV10": 104.5, "r²SCAN": 98.9, "PBEsol": 97.5, "LDA": 104.1, "HSE06": 95.9}, {"member": "Zr", "r²SCAN+rVV10": 103.0, "r²SCAN": 97.6, "PBEsol": 97.1, "LDA": 103.5, "HSE06": 95.5}, {"member": "Hf", "r²SCAN+rVV10": 103.2, "r²SCAN": 97.7, "PBEsol": 97.0, "LDA": 103.5, "HSE06": 95.0}, {"member": "Si", "r²SCAN+rVV10": 111.3, "r²SCAN": 105.0, "PBEsol": 104.0, "LDA": 111.6, "HSE06": 101.4}, {"member": "Ge", "r²SCAN+rVV10": 108.4, "r²SCAN": 102.9, "PBEsol": 101.7, "LDA": 108.6, "HSE06": 99.9}, {"member": "Sn", "r²SCAN+rVV10": 104.0, "r²SCAN": 98.5, "PBEsol": 97.5, "LDA": 104.1, "HSE06": 96.1}], "agreement": {"margin": 2.0, "all methods": {"on_each_member's_sign": {"agree": 6, "disagree": 0}, "on_each_pair's_order": {"agree": 8, "disagree": 0, "too_close_to_tell": 7}}, "r²SCAN against r²SCAN+rVV10": {"on_each_member's_sign": {"agree": 6, "disagree": 0}, "on_each_pair's_order": {"agree": 9, "disagree": 0, "too_close_to_tell": 6}, "mean_difference": -5.63, "mean_absolute_difference_as_percent_of_the_mean_size": 5.3, "mean_absolute_difference_in_changes_between_members_as_percent_of_their_mean_size": 8.3}, "PBEsol against r²SCAN+rVV10": {"on_each_member's_sign": {"agree": 6, "disagree": 0}, "on_each_pair's_order": {"agree": 9, "disagree": 0, "too_close_to_tell": 6}, "mean_difference": -6.6, "mean_absolute_difference_as_percent_of_the_mean_size": 6.2, "mean_absolute_difference_in_changes_between_members_as_percent_of_their_mean_size": 16.7}, "LDA against r²SCAN+rVV10": {"on_each_member's_sign": {"agree": 6, "disagree": 0}, "on_each_pair's_order": {"agree": 9, "disagree": 0, "too_close_to_tell": 6}, "mean_difference": 0.167, "mean_absolute_difference_as_percent_of_the_mean_size": 0.3, "mean_absolute_difference_in_changes_between_members_as_percent_of_their_mean_size": 9.0}, "HSE06 against r²SCAN+rVV10": {"on_each_member's_sign": {"agree": 6, "disagree": 0}, "on_each_pair's_order": {"agree": 8, "disagree": 0, "too_close_to_tell": 7}, "mean_difference": -8.43, "mean_absolute_difference_as_percent_of_the_mean_size": 8.0, "mean_absolute_difference_in_changes_between_members_as_percent_of_their_mean_size": 25.0}}}, {"quantity": "the polarisation that reverses by the layered hexagonal structure, in μC/cm²", "methods_and_checks": ["DFT, from structures that the learned potential PET-MAD proposed. Each semilocal functional has its own relaxations, and any other method is a single point on those of r²SCAN+rVV10. The nearest checks against measurements follow, for r²SCAN+rVV10. The polarisation, against the remanent one of AlScN, AlBN, AlYN, AlGdN, GaScN and ZnMgO films: 7% off on 15 values (mark 10%); the changes are 37% off; 6 of 6 go the right way. This met our marks."], "members": [{"member": "Ti", "r²SCAN+rVV10": 130.8, "r²SCAN": 130.2, "PBEsol": 130.5, "LDA": 133.2}, {"member": "Zr", "r²SCAN+rVV10": 128.6, "r²SCAN": 128.0, "PBEsol": 128.3, "LDA": 130.9}, {"member": "Hf", "r²SCAN+rVV10": 128.9, "r²SCAN": 128.3, "PBEsol": 128.6, "LDA": 131.2}, {"member": "Si", "r²SCAN+rVV10": 132.6, "r²SCAN": 131.9, "PBEsol": 132.1, "LDA": 134.9}, {"member": "Ge", "r²SCAN+rVV10": 131.7, "r²SCAN": 131.0, "PBEsol": 131.2, "LDA": 134.0}, {"member": "Sn", "r²SCAN+rVV10": 129.8, "r²SCAN": 129.1, "PBEsol": 129.4, "LDA": 132.1}], "agreement": {"margin": 0.3, "all methods": {"on_each_member's_sign": {"agree": 6, "disagree": 0}, "on_each_pair's_order": {"agree": 14, "disagree": 0, "too_close_to_tell": 1}}, "r²SCAN against r²SCAN+rVV10": {"on_each_member's_sign": {"agree": 6, "disagree": 0}, "on_each_pair's_order": {"agree": 14, "disagree": 0, "too_close_to_tell": 1}, "mean_difference": -0.65, "mean_absolute_difference_as_percent_of_the_mean_size": 0.5, "mean_absolute_difference_in_changes_between_members_as_percent_of_their_mean_size": 3.1}, "PBEsol against r²SCAN+rVV10": {"on_each_member's_sign": {"agree": 6, "disagree": 0}, "on_each_pair's_order": {"agree": 14, "disagree": 0, "too_close_to_tell": 1}, "mean_difference": -0.383, "mean_absolute_difference_as_percent_of_the_mean_size": 0.3, "mean_absolute_difference_in_changes_between_members_as_percent_of_their_mean_size": 5.8}, "LDA against r²SCAN+rVV10": {"on_each_member's_sign": {"agree": 6, "disagree": 0}, "on_each_pair's_order": {"agree": 14, "disagree": 0, "too_close_to_tell": 1}, "mean_difference": 2.32, "mean_absolute_difference_as_percent_of_the_mean_size": 1.8, "mean_absolute_difference_in_changes_between_members_as_percent_of_their_mean_size": 1.7}}}]}